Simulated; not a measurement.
{"formula": "C10H16O3", "space_group": "P2_1", "property": "effective masses", "method": {"name": "r²SCAN+rVV10 without spin–orbit coupling or phonons, as the bare bands' conductivity masses, averaged over each edge's carriers at 300 K", "program": "The DFT code and BoltzTraP2 26.3.1"}, "notes": ["A carrier's mass is the harmonic mean over directions.", "The distance to the next band is the least at one k-point, among the states within 0.1 eV of the edge.", "A density-of-states mass gives the effective density of states at 300 K, and can lie under the conductivity mass where a band isn't parabolic.", "Values are capped at 50 mₑ. A heavier mass is only rough, and the interpolation's noise can make it far too light.", "Coordinates of k are in the reciprocal axes of the conventional cell.", "The remaining notes are on the crystal's structure and ground state.", "In a crystal of molecules, the gap in r²SCAN+rVV10 was typically 35 to 45% narrower than by G₀W₀ in our tests."], "caution": "Some of these results are doubtful; see the notes after them.", "values": {"electron_mass_mₑ": 16, "electron_masses_by_direction_mₑ": {"along b": 7.8, "normal to the bc plane": 21, "along c": "over 50"}, "electron_density_of_states_mass_mₑ": 11, "effective_density_of_conduction_states_at_300_K_per_cm3": 9.2e+20, "conduction_bottom_at": "zone-boundary point k = (0.5, 0, 0)", "distance_to_the_next_conduction_band_eV": 0.0, "hole_mass_mₑ": "over 50", "hole_masses_by_direction_mₑ": {"at 11° from a": 49, "along b": "over 50", "at 11° from the normal to the ab plane": "over 50"}, "hole_density_of_states_mass_mₑ": 26, "effective_density_of_valence_states_at_300_K_per_cm3": 3.4e+21, "valence_top_at": "zone-boundary point k = (0, 0, 0.5)", "distance_to_the_next_valence_band_eV": 0.0}, "structure": {"cell": {"a": 5.884, "b": 8.282, "c": 9.888, "beta": 90.63}, "sites": [["C", "2a", 0.0027, 0, 0.2384], ["C", "2a", 0.014, 0.951, 0.0917], ["C", "2a", 0.0654, 0.3078, 0.2503], ["C", "2a", 0.163, 0.1404, 0.2755], ["C", "2a", 0.2398, 0.5248, 0.7161], ["C", "2a", 0.236, 0.4425, 0.2771], ["C", "2a", 0.2277, 0.1014, 0.4216], ["C", "2a", 0.2266, 0.9198, 0.4219], ["C", "2a", 0.4316, 0.4529, 0.1802], ["C", "2a", 0.4181, 0.0987, 0.8037], ["H", "2a", 0.0443, 0.5516, 0.9714], ["H", "2a", 0.0986, 0.349, 0.9289], ["H", "2a", 0.0046, 0.3154, 0.1456], ["H", "2a", 0.082, 0.8261, 0.6853], ["H", "2a", 0.0979, 0.1435, 0.4926], ["H", "2a", 0.1538, 0.5615, 0.2774], ["H", "2a", 0.1875, 0.9204, 0.0631], ["H", "2a", 0.2475, 0.5614, 0.6103], ["H", "2a", 0.3191, 0.6195, 0.7772], ["H", "2a", 0.3366, 0.4138, 0.7303], ["H", "2a", 0.3135, 0.4322, 0.3784], ["H", "2a", 0.3141, 0.1259, 0.2134], ["H", "2a", 0.2439, 0.0696, 0.8307], ["H", "2a", 0.3913, 0.1486, 0.4556], ["H", "2a", 0.4793, 0.191, 0.8748], ["H", "2a", 0.4255, 0.1482, 0.7017], ["O", "2a", 0.0994, 0.8641, 0.3184], ["O", "2a", 0.3222, 0.8283, 0.4994], ["O", "2a", 0.4645, 0.3532, 0.0919]], "relaxed_in": "r²SCAN+rVV10", "starting_structure": "a measured one from the Crystallography Open Database"}, "ground_state": {"method": "r²SCAN+rVV10", "program": "dft", "energy_above_hull_meV_per_atom": 114, "magnetic_order": "none"}, "notes_on_the_results": {"notes": ["Electrons, whose edge lies at the zone-boundary point k = (0.5, 0, 0): 7.76 mₑ along b, 20.6 normal to the bc plane and 79 along c, with a harmonic mean of 15.8. Their density-of-states mass, with all bands and valleys, is 11.0 mₑ. At the edge's own wavevector, the next band lies 0.21 eV higher. Among the states within 0.1 eV of the edge, that vertical distance falls to zero.", "Holes, whose edge lies at the zone-boundary point k = (0, 0, 0.5): 49.1 mₑ at 11° from a, 120 along b and 260 at 11° from the normal to the ab plane, with a harmonic mean of 91. Their density-of-states mass, with all bands and valleys, is 26.3 mₑ. At the edge's own wavevector, the next band lies 0.03 eV lower. Among the states within 0.1 eV of the edge, that vertical distance falls to zero.", "HSE06 puts the valence top at Γ, so the holes' masses may differ from these.", "The remaining notes are on the crystal's structure and ground state.", "Its volume ends 9% smaller than in the measured structure from which it began. The calculation leaves out thermal and zero-point expansion."], "on_the_method": {"known_error": "We have no test on crystals of molecules or on bands as narrow as its electrons' and holes', whose masses depend strongly on the functional, and whose real carriers often hop as small polarons."}}, "run_times": {"this_property": ["r²SCAN+rVV10 single point with band energies, 6 runs (58 atoms, 24 k-points): from 4 s (bands at 2 k-points) to 97 s (bands at 320 k-points) on 16 vCPUs, summing to 4.8 min.", "BoltzTraP2, band interpolation and Boltzmann transport (58 atoms, 4 bands, 283 irreducible k-points): 4 s on 4 vCPUs (AMD EPYC).", "Together these used 78 vCPU-minutes."]}}